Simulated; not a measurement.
{"formula": "Ba2Cu2PuS5", "space_group": "C2/m", "property": "magnetic ground state among collinear orders", "method": {"name": "r²SCAN", "program": "dft", "known_error": "On compounds of Ce, Yb and the actinides in our tests, it told rightly whether a magnet has a net moment or is an antiferromagnet in 29 of 41, and gave moments to 30 of 43 that have no magnetic order."}, "notes": ["The moments are spins alone, and a site's is that within a sphere whose radius is about 0.4 of its atom's shortest bond.", "A label such as S2 counts that element's sites, in the structure's order.", "The values with spin–orbit coupling rest on a further run, with no atom moved and the spins started along c. All the others leave it out. A small change in an actinide's spin doesn't show that the coupling matters little.", "A partly filled 5f shell has several states in r²SCAN, and a calculation can end in one that is up to 0.1 eV per atom above the lowest, with another gap and another ranking of the magnetic orders.", "The moments on plutonium are the spins alone, without the orbital moment, which opposes the spin and is usually as large or larger. The real moments on plutonium, and their order, may be quite different, or they may vanish. With five 5f electrons plutonium's real moment is about 1 μB at most, and with six it is zero, so a larger spin here doesn't mean a larger real moment.", "r²SCAN puts the filled 5f levels of plutonium too high and the empty ones too low, so the real gap may be much wider than r²SCAN's."], "caution": "Some of these results are doubtful; see the notes after them.", "structure": {"cell": {"a": 13.699, "b": 4.055, "c": 9.322, "beta": 115.87}, "sites": [["Ba", "4i", 0.1776, 0, 0.6987], ["Cu", "4i", 0.4488, 0, 0.7052], ["Pu", "2a", 0, 0, 0], ["S", "2d", 0, 0.5, 0.5], ["S", "4i", 0.1438, 0, 0.308], ["S", "4i", 0.3883, 0, 0.0656]], "relaxed_in": "r²SCAN", "starting_structure": "a guess, made by putting other elements into another crystal's structure, and relaxing or resizing it with learned potentials"}, "values": {"magnetic_order": "antiferromagnetic", "kind_of_order_is_decided_in_this_method": true, "net_moment_μB_per_formula_unit": 0.0, "site_moments_μB": {"Cu": [0.08, -0.08], "Pu": [4.18, -4.18], "S2": [0.05, -0.05], "S3": [0.06, -0.06]}, "with_spin_orbit": {"sizes_of_spin_moments_μB": {"Pu": 3.97}}, "without_it_on_the_same_k_points": {"sizes_of_spin_moments_μB": {"Pu": 4.18}}}, "ground_state": {"method": "r²SCAN", "program": "dft", "energy_above_hull_meV_per_atom": 0}, "notes_on_the_results": {"notes": ["By their coarse meshes of k-points, the list's energies can be several meV off.", "Spins are parallel out to 4.05 Å, and opposed in all of the Pu–Pu pairs at 7.14 Å and in none at 8.11 Å.", "This is the lowest state found from six collinear starts. The list's distances and energies, per Pu, are from rougher runs with fewer k-points, on the structure relaxed from parallel spins. With the full k-points, and relaxed only where that promised a gain, this state lies 2.0 meV per Pu below parallel spins. Relaxing this order promised next to no gain, so its structure is the one to which the parallel start relaxed. The order that is lowest in the list ends 2.4 meV per Pu above this one. The list leaves out further states, from +16.4 up."]}}